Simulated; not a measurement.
{"fragment": "F2", "formula": "F2", "face": "Mo(321)", "about": "Part of a network of reactions for the thermal atomic layer deposition of Mo on itself. The slab was cut from the crystal at rev-vdW-DF2's lattice (a = 3.149 Å), and is 8.2 Å thick, with its lowest 45% of atoms held. It has narrow (110) terraces, between close-packed steps. In rev-vdW-DF2's tests of this slab with Cl, CO and an adatom, a finer k-mesh than the energies' moved an energy of adsorption by up to 0.02 eV (0.9%), a wider cell (where the site was the same) by 0.010 eV (0.5%), and more held layers by 0.007 eV (0.4%), where the percentages are of those energies' mean size.", "method": "Plane-wave PAW DFT. rev-vdW-DF2 made the structures and vibrations, from starts that learned potentials proposed, and r²SCAN+rVV10, optB88-vdW and RPBE are single points on those structures. optB88-vdW is close kin to rev-vdW-DF2, so their agreement shows little, and RPBE has no dispersion, so it binds large fragments too weakly. A star marks what is adsorbed. Each fragment is alone in its cell on a clean face, where a film that grows is crowded and rough. Energies are electronic, with no zero-point energy unless they say so. The slab is Mo66, with its lowest 30 atoms held, in a cell of 1.11 nm² by 25 Å, with a dipole correction. Its k-mesh is 2×2 shifted for structures and 3×3 for energies, which are extrapolated from a Gaussian smearing of 0.2 eV. Each energy had a search for lower electronic states. rev-vdW-DF2's also tested for a magnet, and the other methods have spin only where it found one. Free molecules and solids were relaxed in rev-vdW-DF2 too, in cells and meshes of their own, and each method has one cutoff for them and the slab. Atoms count as bonded within 1.22 times the sum of their covalent radii plus 0.1 Å, and hollows of different stacking aren't told apart. Wavenumbers are with the slab held still, so by the reduced mass the stretch of a bond to one of its atoms is too low, by up to about half where that atom is much the lighter.", "search": "The learned potential PET-MAD relaxed 40 starts, which were made by docking it at random sites. Another learned potential relaxed 48 more starts. DFT relaxed 1 of the proposed structures.", "known_errors": ["Against 9 binding energies of H, O and small molecules on Ru, Rh and Ir, derived from measurements, the mean absolute error was 0.33 eV (29% of the mean size) in rev-vdW-DF2, 0.49 (43%) in r²SCAN+rVV10, 0.33 (29%) in optB88-vdW and 0.29 (25%) in RPBE. In rev-vdW-DF2, all of them were too strong. RPBE's error is mostly that of NH₃ and two alkanes, which it binds too weakly or not at all. In rev-vdW-DF2, 7 differences between them of over 0.2 eV (0.61 on average) were 25% off, and 100% had the right sign. So rev-vdW-DF2 missed our pass mark (0.2 eV and 25%, with differences under 50% off and 85% right in sign). Trends between faces are barely tested. No measured case had a halogen, a precursor or a large ligand, or was on Mo or a compound.", "A random 75 early fragments were searched again, about three times as hard and from another seed. In rev-vdW-DF2 that found a state over 0.1 eV lower (3% of a mean formation energy) in 6 of them, by at most 0.8 eV. The larger ones among them had had about 50 to 65 starts on PET-MAD, where later ones have 112."], "first_starts_that_became_something_else_on_PET-MAD": {"2 F*": 40}, "outcome": "No minimum was found in which it stays whole. In rev-vdW-DF2 the lowest of its starts relaxed to 2 F*.", "run_times": ["a search for a fragment's poses with the learned potential PET-MAD (68 atoms): 117 s on 16 vCPUs (Intel Xeon).", "relaxations with a learned potential, and not DFT (68 atoms): 13 s on one shared H100.", "rev-vdW-DF2 relaxation of a slab, 2 runs (66 to 68 atoms): 29 to 264 s each on 16 vCPUs (AMD EPYC, Intel Xeon).", "rev-vdW-DF2 single point on a slab, with a search for lower electronic states, 2 runs (66 atoms): 16 to 300 s each on 16 vCPUs (AMD EPYC).", "r²SCAN+rVV10 single point on a slab, with a search for lower electronic states (66 atoms): 117 s on 16 vCPUs (AMD EPYC).", "optB88-vdW single point on a slab, with a search for lower electronic states (66 atoms): 36 s on 16 vCPUs (AMD EPYC).", "RPBE single point on a slab, with a search for lower electronic states (66 atoms): 34 s on 16 vCPUs (AMD EPYC)."]}